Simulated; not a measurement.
{"material": "amorphous Sr₀.₇P₀.₃O₀.₈₈N₀.₃₈ on GaN", "family": "amorphous insulators on GaN and silicon carbide", "design": {"channel": "GaN", "host": "Sr", "guest": "P", "share": 0.3, "nitrogen": 0.3}, "what": "one periodic stack of amorphous Sr₀.₇P₀.₃O₀.₈₈N₀.₃₈ and GaN(0001), with two interfaces", "formula": "Ga120Sr35H18N141O50P15", "method": "Quenched from the melt with the learned potential PET-MAD, and partly relaxed in r²SCAN with the channel's inner planes held. The barriers use this stack's line-up, HSE06 edges for the channel, and dielectric-dependent PBE0 edges for the vibrating glass. The channel is two mirrored halves, whose backs are capped with hydrogen and face each other across a gap.", "check_against_measurements": {"summary": "Barriers for holes were compared with 18 photoemission values from three groups, mostly of simple oxides on GaN. A change of insulator within one group's values was 0.63 eV off, against 1.03 eV for predicting no change, but among the metal oxides alone it was hardly better than predicting no change. Barriers for electrons failed the same check (1.6 eV off, no better than no change), and oxynitrides, the interface's own dipole and the other properties are unchecked.", "properties": {"barrier for holes": {"bar": "missed, with an error in a change of 0.63 eV, where 0.5 was allowed and predicting no change gives 1.03", "least_change_taken_as_resolved": "0.65 eV"}}, "failed": {"barrier for electrons": "an error in a change of 1.63 eV, against a bar of 0.50 and 1.60 for predicting no change"}}, "known_limit": "Against 12 measured cases on GaN and SiC, ten of this method's conduction edges were within about 0.8 eV, as often high as low. MgO's was about 3 eV too low, and that of an oxide of Al and Ti 1.5 eV too high. So a change in the barrier for electrons between insulators was no better than predicting none.", "caveats": ["By our own rule, a cell is partly crystallised if its cations' strongest Bragg peak is over half a perfect crystal's. Glassy ones have 0.15 to 0.4 of it, and some lie between.", "The hybrid's gaps of these glasses can miss those of real films by about 2 eV either way. Silica's is 9.9 eV against a measured 8.9 (Afanas'ev and Stesmans, 2000), and MgO's barriers on GaN are 2.3 eV for holes and 0.1 for electrons, against a measured 1.2 and 2.8 (Supardan and colleagues, 2019)."], "quench_ps": 13.8, "partly_crystallised": false, "strongest_bragg_peak_of_the_cations": 0.193, "barriers_ev": {"electrons": null, "holes": null}, "r2scan_gap_at_one_k_point_ev": 0.022, "largest_force_left_ev_angstrom": 0.783, "structure_from_learned_potential": {"lattice_angstrom": [[9.567, 5.524, 0.0], [-9.567, 5.524, 0.0], [0.0, 0.0, 51.27]], "sites_fractional": [["Ga", 0.9992, 0.5005, 0.5379], ["Ga", 0.1661, 0.8334, 0.5479], ["Ga", 0.0047, 0.9989, 0.5459], ["Ga", 0.1669, 0.3376, 0.5499], ["Ga", 0.3336, 0.6622, 0.5445], ["Ga", 0.3326, 0.1636, 0.5475], ["Ga", 0.4931, 0.4983, 0.5488], ["Ga", 0.6663, 0.8315, 0.5352], ["Ga", 0.5007, 0.994, 0.5491], ["Ga", 0.6679, 0.3299, 0.5489], ["Ga", 0.8294, 0.6726, 0.5504], ["Ga", 0.831, 0.1661, 0.5497], ["N", 0.1683, 0.6689, 0.5342], ["N", 0.3364, 0.9981, 0.535], ["N", 0.1677, 0.171, 0.5353], ["N", 0.3297, 0.4956, 0.5332], ["N", 0.4973, 0.8304, 0.5328], ["N", 0.5009, 0.3329, 0.5366], ["N", 0.6615, 0.6605, 0.5335], ["N", 0.8363, 0.0014, 0.5352], ["N", 0.6656, 0.163, 0.5354], ["N", 0.8314, 0.5039, 0.5357], ["N", 0.9971, 0.8293, 0.5345], ["N", 0.9977, 0.3307, 0.5346], ["Ga", 0.1689, 0.6698, 0.4953], ["Ga", 0.3342, 0.0004, 0.4971], ["Ga", 0.1682, 0.1686, 0.497], ["Ga", 0.333, 0.4983, 0.4962], ["Ga", 0.4966, 0.8339, 0.4948], ["Ga", 0.4997, 0.3329, 0.4976], ["Ga", 0.6658, 0.6615, 0.4954], ["Ga", 0.8377, 0.0043, 0.4956], ["Ga", 0.6662, 0.166, 0.4974], ["Ga", 0.8298, 0.5003, 0.4963], ["Ga", 0.9993, 0.832, 0.4968], ["Ga", 0.0006, 0.3303, 0.496], ["N", 0.0, 0.5, 0.4841], ["N", 0.1667, 0.8333, 0.4841], ["N", 0.0, 0.0, 0.4841], ["N", 0.1667, 0.3333, 0.4841], ["N", 0.3333, 0.6667, 0.4841], ["N", 0.3333, 0.1667, 0.4841], ["N", 0.5, 0.5, 0.4841], ["N", 0.6667, 0.8333, 0.4841], ["N", 0.5, 0.0, 0.4841], ["N", 0.6667, 0.3333, 0.4841], ["N", 0.8333, 0.6667, 0.4841], ["N", 0.8333, 0.1667, 0.4841], ["Ga", 0.0, 0.5, 0.4459], ["Ga", 0.1667, 0.8333, 0.4459], ["Ga", 0.0, 0.0, 0.4459], ["Ga", 0.1667, 0.3333, 0.4459], ["Ga", 0.3333, 0.6667, 0.4459], ["Ga", 0.3333, 0.1667, 0.4459], ["Ga", 0.5, 0.5, 0.4459], ["Ga", 0.6667, 0.8333, 0.4459], ["Ga", 0.5, 0.0, 0.4459], ["Ga", 0.6667, 0.3333, 0.4459], ["Ga", 0.8333, 0.6667, 0.4459], ["Ga", 0.8333, 0.1667, 0.4459], ["N", 0.1667, 0.6667, 0.4335], ["N", 0.3333, 1.0, 0.4335], ["N", 0.1667, 0.1667, 0.4335], ["N", 0.3333, 0.5, 0.4335], ["N", 0.5, 0.8333, 0.4335], ["N", 0.5, 0.3333, 0.4335], ["N", 0.6667, 0.6667, 0.4335], ["N", 0.8333, 1.0, 0.4335], ["N", 0.6667, 0.1667, 0.4335], ["N", 0.8333, 0.5, 0.4335], ["N", 0.0, 0.8333, 0.4335], ["N", 1.0, 0.3333, 0.4335], ["Ga", 0.1667, 0.6667, 0.3953], ["Ga", 0.3333, 1.0, 0.3953], ["Ga", 0.1667, 0.1667, 0.3953], ["Ga", 0.3333, 0.5, 0.3953], ["Ga", 0.5, 0.8333, 0.3953], ["Ga", 0.5, 0.3333, 0.3953], ["Ga", 0.6667, 0.6667, 0.3953], ["Ga", 0.8333, 1.0, 0.3953], ["Ga", 0.6667, 0.1667, 0.3953], ["Ga", 0.8333, 0.5, 0.3953], ["Ga", 0.0, 0.8333, 0.3953], ["Ga", 1.0, 0.3333, 0.3953], ["N", 0.0, 0.5, 0.3828], ["N", 0.1667, 0.8333, 0.3828], ["N", 0.0, 0.0, 0.3828], ["N", 0.1667, 0.3333, 0.3828], ["N", 0.3333, 0.6667, 0.3828], ["N", 0.3333, 0.1667, 0.3828], ["N", 0.5, 0.5, 0.3828], ["N", 0.6667, 0.8333, 0.3828], ["N", 0.5, 0.0, 0.3828], ["N", 0.6667, 0.3333, 0.3828], ["N", 0.8333, 0.6667, 0.3828], ["N", 0.8333, 0.1667, 0.3828], ["Ga", 0.0, 0.5, 0.3446], ["Ga", 0.1667, 0.8333, 0.3446], ["Ga", 0.0, 0.0, 0.3446], ["Ga", 0.1667, 0.3333, 0.3446], ["Ga", 0.3333, 0.6667, 0.3446], ["Ga", 0.3333, 0.1667, 0.3446], ["Ga", 0.5, 0.5, 0.3446], ["Ga", 0.6667, 0.8333, 0.3446], ["Ga", 0.5, 0.0, 0.3446], ["Ga", 0.6667, 0.3333, 0.3446], ["Ga", 0.8333, 0.6667, 0.3446], ["Ga", 0.8333, 0.1667, 0.3446], ["N", 0.1667, 0.6667, 0.3321], ["N", 0.3333, 1.0, 0.3321], ["N", 0.1667, 0.1667, 0.3321], ["N", 0.3333, 0.5, 0.3321], ["N", 0.5, 0.8333, 0.3321], ["N", 0.5, 0.3333, 0.3321], ["N", 0.6667, 0.6667, 0.3321], ["N", 0.8333, 1.0, 0.3321], ["N", 0.6667, 0.1667, 0.3321], ["N", 0.8333, 0.5, 0.3321], ["N", 0.0, 0.8333, 0.3321], ["N", 1.0, 0.3333, 0.3321], ["H", 0.3333, 1.0, 0.3122], ["H", 0.1667, 0.1667, 0.3122], ["H", 0.3333, 0.5, 0.3122], ["H", 0.5, 0.8333, 0.3122], ["H", 0.6667, 0.6667, 0.3122], ["H", 0.6667, 0.1667, 0.3122], ["H", 0.8333, 0.5, 0.3122], ["H", 0.0, 0.8333, 0.3122], ["H", 1.0, 0.3333, 0.3122], ["Ga", 0.0252, 0.5082, 0.9988], ["Ga", 0.1703, 0.8375, 0.0078], ["Ga", 0.0004, 0.9985, 0.9987], ["Ga", 0.1629, 0.3228, 0.9989], ["Ga", 0.3575, 0.6777, 0.9998], ["Ga", 0.3403, 0.1882, 0.0003], ["Ga", 0.4853, 0.4926, 0.9977], ["Ga", 0.644, 0.8128, 0.9988], ["Ga", 0.5027, 0.0073, 0.0026], ["Ga", 0.6734, 0.3372, 0.0024], ["Ga", 0.8342, 0.6698, 0.0005], ["Ga", 0.8249, 0.1612, 0.9964], ["N", 0.1829, 0.6763, 0.0129], ["N", 0.3347, 0.0117, 0.011], ["N", 0.1619, 0.1608, 0.0131], ["N", 0.3231, 0.4948, 0.0122], ["N", 0.5034, 0.8461, 0.0152], ["N", 0.5117, 0.3419, 0.0138], ["N", 0.6628, 0.6577, 0.012], ["N", 0.8256, 0.9907, 0.0087], ["N", 0.6703, 0.1702, 0.0135], ["N", 0.8482, 0.5063, 0.0096], ["N", 0.0006, 0.8342, 0.0129], ["N", 0.9966, 0.3263, 0.0102], ["Ga", 0.1689, 0.6655, 0.0515], ["Ga", 0.3359, 0.0039, 0.0515], ["Ga", 0.1658, 0.1661, 0.0509], ["Ga", 0.3321, 0.4986, 0.0505], ["Ga", 0.5005, 0.8343, 0.052], ["Ga", 0.5016, 0.3354, 0.0512], ["Ga", 0.665, 0.6649, 0.0503], ["Ga", 0.8313, 0.9987, 0.0491], ["Ga", 0.6683, 0.1672, 0.0513], ["Ga", 0.8357, 0.5012, 0.0501], ["Ga", 0.998, 0.834, 0.0517], ["Ga", 0.9994, 0.3311, 0.0496], ["N", 0.0, 0.5, 0.0631], ["N", 0.1667, 0.8333, 0.0631], ["N", 0.0, 0.0, 0.0631], ["N", 0.1667, 0.3333, 0.0631], ["N", 0.3333, 0.6667, 0.0631], ["N", 0.3333, 0.1667, 0.0631], ["N", 0.5, 0.5, 0.0631], ["N", 0.6667, 0.8333, 0.0631], ["N", 0.5, 0.0, 0.0631], ["N", 0.6667, 0.3333, 0.0631], ["N", 0.8333, 0.6667, 0.0631], ["N", 0.8333, 0.1667, 0.0631], ["Ga", 0.0, 0.5, 0.1013], ["Ga", 0.1667, 0.8333, 0.1013], ["Ga", 0.0, 0.0, 0.1013], ["Ga", 0.1667, 0.3333, 0.1013], ["Ga", 0.3333, 0.6667, 0.1013], ["Ga", 0.3333, 0.1667, 0.1013], ["Ga", 0.5, 0.5, 0.1013], ["Ga", 0.6667, 0.8333, 0.1013], ["Ga", 0.5, 0.0, 0.1013], ["Ga", 0.6667, 0.3333, 0.1013], ["Ga", 0.8333, 0.6667, 0.1013], ["Ga", 0.8333, 0.1667, 0.1013], ["N", 0.1667, 0.6667, 0.1138], ["N", 0.3333, 1.0, 0.1138], ["N", 0.1667, 0.1667, 0.1138], ["N", 0.3333, 0.5, 0.1138], ["N", 0.5, 0.8333, 0.1138], ["N", 0.5, 0.3333, 0.1138], ["N", 0.6667, 0.6667, 0.1138], ["N", 0.8333, 1.0, 0.1138], ["N", 0.6667, 0.1667, 0.1138], ["N", 0.8333, 0.5, 0.1138], ["N", 0.0, 0.8333, 0.1138], ["N", 1.0, 0.3333, 0.1138], ["Ga", 0.1667, 0.6667, 0.152], ["Ga", 0.3333, 1.0, 0.152], ["Ga", 0.1667, 0.1667, 0.152], ["Ga", 0.3333, 0.5, 0.152], ["Ga", 0.5, 0.8333, 0.152], ["Ga", 0.5, 0.3333, 0.152], ["Ga", 0.6667, 0.6667, 0.152], ["Ga", 0.8333, 1.0, 0.152], ["Ga", 0.6667, 0.1667, 0.152], ["Ga", 0.8333, 0.5, 0.152], ["Ga", 0.0, 0.8333, 0.152], ["Ga", 1.0, 0.3333, 0.152], ["N", 0.0, 0.5, 0.1645], ["N", 0.1667, 0.8333, 0.1645], ["N", 0.0, 0.0, 0.1645], ["N", 0.1667, 0.3333, 0.1645], ["N", 0.3333, 0.6667, 0.1645], ["N", 0.3333, 0.1667, 0.1645], ["N", 0.5, 0.5, 0.1645], ["N", 0.6667, 0.8333, 0.1645], ["N", 0.5, 0.0, 0.1645], ["N", 0.6667, 0.3333, 0.1645], ["N", 0.8333, 0.6667, 0.1645], ["N", 0.8333, 0.1667, 0.1645], ["Ga", 0.0, 0.5, 0.2026], ["Ga", 0.1667, 0.8333, 0.2026], ["Ga", 0.0, 0.0, 0.2026], ["Ga", 0.1667, 0.3333, 0.2026], ["Ga", 0.3333, 0.6667, 0.2026], ["Ga", 0.3333, 0.1667, 0.2026], ["Ga", 0.5, 0.5, 0.2026], ["Ga", 0.6667, 0.8333, 0.2026], ["Ga", 0.5, 0.0, 0.2026], ["Ga", 0.6667, 0.3333, 0.2026], ["Ga", 0.8333, 0.6667, 0.2026], ["Ga", 0.8333, 0.1667, 0.2026], ["N", 0.1667, 0.6667, 0.2151], ["N", 0.3333, 1.0, 0.2151], ["N", 0.1667, 0.1667, 0.2151], ["N", 0.3333, 0.5, 0.2151], ["N", 0.5, 0.8333, 0.2151], ["N", 0.5, 0.3333, 0.2151], ["N", 0.6667, 0.6667, 0.2151], ["N", 0.8333, 1.0, 0.2151], ["N", 0.6667, 0.1667, 0.2151], ["N", 0.8333, 0.5, 0.2151], ["N", 0.0, 0.8333, 0.2151], ["N", 1.0, 0.3333, 0.2151], ["H", 0.3333, 1.0, 0.235], ["H", 0.1667, 0.1667, 0.235], ["H", 0.3333, 0.5, 0.235], ["H", 0.5, 0.8333, 0.235], ["H", 0.6667, 0.6667, 0.235], ["H", 0.6667, 0.1667, 0.235], ["H", 0.8333, 0.5, 0.235], ["H", 0.0, 0.8333, 0.235], ["H", 1.0, 0.3333, 0.235], ["O", 0.8512, 0.1743, 0.5846], ["Sr", 0.3884, 0.4817, 0.6661], ["O", 0.1546, 0.9952, 0.6229], ["Sr", 0.6381, 0.9262, 0.6638], ["N", 0.0378, 0.806, 0.9274], ["N", 0.9614, 0.8298, 0.7497], ["Sr", 0.6514, 0.136, 0.6119], ["Sr", 0.6478, 0.8997, 0.9378], ["N", 0.1357, 0.2547, 0.6611], ["Sr", 0.6415, 0.7933, 0.5942], ["Sr", 0.7005, 0.785, 0.714], ["N", 0.0327, 0.9923, 0.9603], ["P", 0.1446, 0.1354, 0.9434], ["P", 0.0517, 0.5275, 0.8206], ["N", 0.5007, 0.7039, 0.9712], ["Sr", 0.9175, 0.7912, 0.6382], ["O", 0.5892, 0.2901, 0.8523], ["P", 0.9342, 0.839, 0.9442], ["Sr", 0.2831, 0.6998, 0.7016], ["Sr", 0.1123, 0.2597, 0.834], ["N", 0.1757, 0.382, 0.5859], ["O", 0.1984, 0.2485, 0.7427], ["O", 0.6885, 0.351, 0.6935], ["P", 0.5088, 0.824, 0.8822], ["O", 0.3756, 0.4227, 0.819], ["Sr", 0.3006, 0.538, 0.9455], ["O", 0.6547, 0.3062, 0.9647], ["N", 0.9368, 0.3141, 0.6418], ["O", 0.7842, 0.6867, 0.5837], ["Sr", 0.3148, 0.925, 0.9292], ["O", 0.5183, 0.9531, 0.5829], ["Sr", 0.8159, 0.5131, 0.73], ["O", 0.2679, 0.1175, 0.9333], ["P", 0.536, 0.3173, 0.6909], ["O", 0.1423, 0.4996, 0.8402], ["O", 0.1372, 0.485, 0.6742], ["O", 0.3704, 0.6597, 0.7496], ["O", 0.887, 0.3418, 0.735], ["O", 0.086, 0.0325, 0.8388], ["O", 0.7784, 0.9092, 0.6293], ["O", 0.116, 0.5234, 0.7934], ["O", 0.4428, 0.1681, 0.7023], ["O", 0.9003, 0.4141, 0.8227], ["O", 0.9291, 0.7568, 0.8794], ["O", 0.2512, 0.3422, 0.8859], ["Sr", 0.461, 0.3992, 0.8585], ["Sr", 0.6681, 0.1324, 0.7269], ["P", 0.1042, 0.2782, 0.8993], ["N", 0.1303, 0.7763, 0.6812], ["Sr", 0.7119, 0.9914, 0.7937], ["N", 0.2188, 0.2852, 0.9614], ["Sr", 0.2039, 0.9123, 0.8447], ["O", 0.4723, 0.9812, 0.6431], ["P", 0.1684, 0.9864, 0.5931], ["O", 0.342, 0.557, 0.6231], ["N", 0.4684, 0.5143, 0.5848], ["O", 0.4237, 0.7508, 0.8571], ["O", 0.9909, 0.225, 0.8774], ["O", 0.3031, 0.1239, 0.5837], ["O", 0.1731, 0.8076, 0.8883], ["O", 0.0851, 0.6802, 0.8237], ["P", 0.0233, 0.8045, 0.6983], ["Sr", 0.1262, 0.7331, 0.7738], ["O", 0.8502, 0.6015, 0.7787], ["O", 0.9516, 0.152, 0.7952], ["Sr", 0.7112, 0.2039, 0.8773], ["O", 0.696, 0.3344, 0.5841], ["N", 0.4094, 0.8414, 0.7855], ["O", 0.0403, 0.0005, 0.5819], ["O", 0.4901, 0.7058, 0.6855], ["P", 0.823, 0.7173, 0.7676], ["Sr", 0.916, 0.4159, 0.9387], ["Sr", 0.2999, 0.0331, 0.6633], ["O", 0.3859, 0.8859, 0.7356], ["Sr", 0.9163, 0.5163, 0.6698], ["N", 0.3635, 0.3172, 0.9712], ["N", 0.7812, 0.1587, 0.9593], ["O", 0.8502, 0.7215, 0.9643], ["Sr", 0.3638, 0.6291, 0.8147], ["N", 0.6618, 0.9434, 0.8788], ["O", 0.1021, 0.4013, 0.9135], ["P", 0.3267, 0.5107, 0.594], ["O", 0.5063, 0.0311, 0.9647], ["O", 0.7749, 0.0256, 0.7018], ["Sr", 0.6695, 0.3482, 0.8089], ["O", 0.8311, 0.8534, 0.9263], ["N", 0.6088, 0.1704, 0.9219], ["Sr", 0.9083, 0.9613, 0.881], ["N", 0.0638, 0.1479, 0.9181], ["Sr", 0.4957, 0.3209, 0.9334], ["Sr", 0.3228, 0.8059, 0.6136], ["Sr", 0.0416, 0.3278, 0.7638], ["O", 0.2755, 0.9868, 0.784], ["O", 0.5117, 0.4245, 0.7063], ["O", 0.6042, 0.8879, 0.7507], ["Sr", 0.0199, 0.1423, 0.7058], ["O", 0.8699, 0.5572, 0.6284], ["Sr", 0.9517, 0.4379, 0.6006], ["N", 0.1632, 0.8466, 0.5842], ["O", 0.4961, 0.321, 0.6619], ["Sr", 0.1921, 0.5966, 0.8827], ["O", 0.6851, 0.6311, 0.7512], ["N", 0.0352, 0.7716, 0.7312], ["Sr", 0.6446, 0.4738, 0.61], ["N", 0.4224, 0.7664, 0.9079], ["O", 0.1033, 0.5344, 0.9656], ["N", 0.8638, 0.7166, 0.6888], ["O", 0.8033, 0.8096, 0.7876], ["O", 0.972, 0.576, 0.9012], ["N", 0.5666, 0.1272, 0.7808], ["P", 0.0174, 0.7332, 0.8992], ["Sr", 0.0013, 0.1408, 0.6153], ["P", 0.4284, 0.0057, 0.7953], ["O", 0.0901, 0.9733, 0.6975], ["P", 0.6427, 0.164, 0.952], ["O", 0.3367, 0.6524, 0.5807], ["Sr", 0.2568, 0.0416, 0.736], ["P", 0.0654, 0.3454, 0.6587], ["Sr", 0.4173, 0.4578, 0.7474], ["Sr", 0.0514, 0.0091, 0.792], ["P", 0.4449, 0.8215, 0.7555]]}, "structure_after_r2scan": {"lattice_angstrom": [[9.567, 5.524, 0.0], [-9.567, 5.524, 0.0], [0.0, 0.0, 51.27]], "sites_fractional": [["Ga", 0.999, 0.5006, 0.5436], ["Ga", 0.1652, 0.8324, 0.5484], ["Ga", 0.0037, 0.9977, 0.5461], ["Ga", 0.1658, 0.3354, 0.55], ["Ga", 0.3292, 0.6612, 0.5452], ["Ga", 0.3314, 0.1631, 0.5481], ["Ga", 0.4913, 0.5024, 0.5495], ["Ga", 0.6632, 0.8287, 0.5347], ["Ga", 0.5006, 0.9943, 0.5496], ["Ga", 0.6689, 0.3314, 0.5497], ["Ga", 0.8302, 0.6716, 0.5494], ["Ga", 0.8313, 0.1652, 0.5502], ["N", 0.1667, 0.6693, 0.534], ["N", 0.3362, 0.999, 0.5354], ["N", 0.1671, 0.1693, 0.5354], ["N", 0.3279, 0.4959, 0.5335], ["N", 0.4946, 0.829, 0.5334], ["N", 0.4994, 0.334, 0.5376], ["N", 0.6608, 0.6594, 0.5333], ["N", 0.8348, 0.9991, 0.5353], ["N", 0.6656, 0.1634, 0.536], ["N", 0.83, 0.5028, 0.5354], ["N", 0.9979, 0.8301, 0.5343], ["N", 0.9971, 0.3291, 0.5352], ["Ga", 0.1669, 0.6682, 0.4961], ["Ga", 0.334, 0.0002, 0.4974], ["Ga", 0.1683, 0.1689, 0.4972], ["Ga", 0.3326, 0.4984, 0.4965], ["Ga", 0.495, 0.8336, 0.4952], ["Ga", 0.5, 0.3332, 0.4982], ["Ga", 0.6659, 0.6604, 0.4954], ["Ga", 0.8384, 0.0053, 0.4959], ["Ga", 0.6664, 0.1665, 0.4978], ["Ga", 0.8315, 0.5001, 0.497], ["Ga", 0.9998, 0.832, 0.4968], ["Ga", 0.0005, 0.332, 0.497], ["N", 0.0, 0.5, 0.4841], ["N", 0.1667, 0.8333, 0.4841], ["N", 0.0, 0.0, 0.4841], ["N", 0.1667, 0.3333, 0.4841], ["N", 0.3333, 0.6667, 0.4841], ["N", 0.3333, 0.1667, 0.4841], ["N", 0.5, 0.5, 0.4841], ["N", 0.6667, 0.8333, 0.4841], ["N", 0.5, 0.0, 0.4841], ["N", 0.6667, 0.3333, 0.4841], ["N", 0.8333, 0.6667, 0.4841], ["N", 0.8333, 0.1667, 0.4841], ["Ga", 0.0, 0.5, 0.4459], ["Ga", 0.1667, 0.8333, 0.4459], ["Ga", 0.0, 0.0, 0.4459], ["Ga", 0.1667, 0.3333, 0.4459], ["Ga", 0.3333, 0.6667, 0.4459], ["Ga", 0.3333, 0.1667, 0.4459], ["Ga", 0.5, 0.5, 0.4459], ["Ga", 0.6667, 0.8333, 0.4459], ["Ga", 0.5, 0.0, 0.4459], ["Ga", 0.6667, 0.3333, 0.4459], ["Ga", 0.8333, 0.6667, 0.4459], ["Ga", 0.8333, 0.1667, 0.4459], ["N", 0.1667, 0.6667, 0.4335], ["N", 0.3333, 1.0, 0.4335], ["N", 0.1667, 0.1667, 0.4335], ["N", 0.3333, 0.5, 0.4335], ["N", 0.5, 0.8333, 0.4335], ["N", 0.5, 0.3333, 0.4335], ["N", 0.6667, 0.6667, 0.4335], ["N", 0.8333, 1.0, 0.4335], ["N", 0.6667, 0.1667, 0.4335], ["N", 0.8333, 0.5, 0.4335], ["N", 0.0, 0.8333, 0.4335], ["N", 1.0, 0.3333, 0.4335], ["Ga", 0.1667, 0.6667, 0.3953], ["Ga", 0.3333, 1.0, 0.3953], ["Ga", 0.1667, 0.1667, 0.3953], ["Ga", 0.3333, 0.5, 0.3953], ["Ga", 0.5, 0.8333, 0.3953], ["Ga", 0.5, 0.3333, 0.3953], ["Ga", 0.6667, 0.6667, 0.3953], ["Ga", 0.8333, 1.0, 0.3953], ["Ga", 0.6667, 0.1667, 0.3953], ["Ga", 0.8333, 0.5, 0.3953], ["Ga", 0.0, 0.8333, 0.3953], ["Ga", 1.0, 0.3333, 0.3953], ["N", 0.0, 0.5, 0.3828], ["N", 0.1667, 0.8333, 0.3828], ["N", 0.0, 0.0, 0.3828], ["N", 0.1667, 0.3333, 0.3828], ["N", 0.3333, 0.6667, 0.3828], ["N", 0.3333, 0.1667, 0.3828], ["N", 0.5, 0.5, 0.3828], ["N", 0.6667, 0.8333, 0.3828], ["N", 0.5, 0.0, 0.3828], ["N", 0.6667, 0.3333, 0.3828], ["N", 0.8333, 0.6667, 0.3828], ["N", 0.8333, 0.1667, 0.3828], ["Ga", 0.0, 0.5, 0.3446], ["Ga", 0.1667, 0.8333, 0.3446], ["Ga", 0.0, 0.0, 0.3446], ["Ga", 0.1667, 0.3333, 0.3446], ["Ga", 0.3333, 0.6667, 0.3446], ["Ga", 0.3333, 0.1667, 0.3446], ["Ga", 0.5, 0.5, 0.3446], ["Ga", 0.6667, 0.8333, 0.3446], ["Ga", 0.5, 0.0, 0.3446], ["Ga", 0.6667, 0.3333, 0.3446], ["Ga", 0.8333, 0.6667, 0.3446], ["Ga", 0.8333, 0.1667, 0.3446], ["N", 0.1667, 0.6667, 0.3321], ["N", 0.3333, 1.0, 0.3321], ["N", 0.1667, 0.1667, 0.3321], ["N", 0.3333, 0.5, 0.3321], ["N", 0.5, 0.8333, 0.3321], ["N", 0.5, 0.3333, 0.3321], ["N", 0.6667, 0.6667, 0.3321], ["N", 0.8333, 1.0, 0.3321], ["N", 0.6667, 0.1667, 0.3321], ["N", 0.8333, 0.5, 0.3321], ["N", 0.0, 0.8333, 0.3321], ["N", 1.0, 0.3333, 0.3321], ["H", 0.3333, 1.0, 0.3122], ["H", 0.1667, 0.1667, 0.3122], ["H", 0.3333, 0.5, 0.3122], ["H", 0.5, 0.8333, 0.3122], ["H", 0.6667, 0.6667, 0.3122], ["H", 0.6667, 0.1667, 0.3122], ["H", 0.8333, 0.5, 0.3122], ["H", 0.0, 0.8333, 0.3122], ["H", 1.0, 0.3333, 0.3122], ["Ga", 0.0276, 0.5111, 0.9992], ["Ga", 0.1771, 0.8404, 0.9981], ["Ga", 0.0039, 0.9997, 0.9988], ["Ga", 0.1641, 0.3254, 0.9991], ["Ga", 0.3574, 0.6803, 0.0002], ["Ga", 0.3433, 0.1907, 0.0006], ["Ga", 0.4875, 0.496, 0.9975], ["Ga", 0.6459, 0.815, 0.9993], ["Ga", 0.5041, 0.0111, 0.0029], ["Ga", 0.6748, 0.3406, 0.0025], ["Ga", 0.841, 0.676, 0.0005], ["Ga", 0.8273, 0.1659, 0.9966], ["N", 0.1853, 0.6786, 0.0129], ["N", 0.3384, 0.0164, 0.0118], ["N", 0.164, 0.1637, 0.0132], ["N", 0.3257, 0.4966, 0.0123], ["N", 0.506, 0.8497, 0.0154], ["N", 0.5142, 0.3467, 0.0141], ["N", 0.6672, 0.6607, 0.012], ["N", 0.8283, 0.9941, 0.0086], ["N", 0.6728, 0.1739, 0.0138], ["N", 0.8498, 0.5091, 0.0099], ["N", 0.0071, 0.838, 0.0126], ["N", 0.9986, 0.3283, 0.0109], ["Ga", 0.1696, 0.669, 0.0504], ["Ga", 0.3329, 0.0017, 0.0502], ["Ga", 0.166, 0.166, 0.0508], ["Ga", 0.3321, 0.499, 0.0503], ["Ga", 0.5003, 0.8348, 0.0521], ["Ga", 0.5015, 0.3356, 0.0512], ["Ga", 0.666, 0.6649, 0.0501], ["Ga", 0.832, 0.999, 0.0488], ["Ga", 0.6679, 0.1672, 0.0512], ["Ga", 0.8364, 0.502, 0.0499], ["Ga", 0.0017, 0.8346, 0.0505], ["Ga", 0.9997, 0.3319, 0.0496], ["N", 0.0, 0.5, 0.0631], ["N", 0.1667, 0.8333, 0.0631], ["N", 0.0, 0.0, 0.0631], ["N", 0.1667, 0.3333, 0.0631], ["N", 0.3333, 0.6667, 0.0631], ["N", 0.3333, 0.1667, 0.0631], ["N", 0.5, 0.5, 0.0631], ["N", 0.6667, 0.8333, 0.0631], ["N", 0.5, 0.0, 0.0631], ["N", 0.6667, 0.3333, 0.0631], ["N", 0.8333, 0.6667, 0.0631], ["N", 0.8333, 0.1667, 0.0631], ["Ga", 0.0, 0.5, 0.1013], ["Ga", 0.1667, 0.8333, 0.1013], ["Ga", 0.0, 0.0, 0.1013], ["Ga", 0.1667, 0.3333, 0.1013], ["Ga", 0.3333, 0.6667, 0.1013], ["Ga", 0.3333, 0.1667, 0.1013], ["Ga", 0.5, 0.5, 0.1013], ["Ga", 0.6667, 0.8333, 0.1013], ["Ga", 0.5, 0.0, 0.1013], ["Ga", 0.6667, 0.3333, 0.1013], ["Ga", 0.8333, 0.6667, 0.1013], ["Ga", 0.8333, 0.1667, 0.1013], ["N", 0.1667, 0.6667, 0.1138], ["N", 0.3333, 1.0, 0.1138], ["N", 0.1667, 0.1667, 0.1138], ["N", 0.3333, 0.5, 0.1138], ["N", 0.5, 0.8333, 0.1138], ["N", 0.5, 0.3333, 0.1138], ["N", 0.6667, 0.6667, 0.1138], ["N", 0.8333, 1.0, 0.1138], ["N", 0.6667, 0.1667, 0.1138], ["N", 0.8333, 0.5, 0.1138], ["N", 0.0, 0.8333, 0.1138], ["N", 1.0, 0.3333, 0.1138], ["Ga", 0.1667, 0.6667, 0.152], ["Ga", 0.3333, 1.0, 0.152], ["Ga", 0.1667, 0.1667, 0.152], ["Ga", 0.3333, 0.5, 0.152], ["Ga", 0.5, 0.8333, 0.152], ["Ga", 0.5, 0.3333, 0.152], ["Ga", 0.6667, 0.6667, 0.152], ["Ga", 0.8333, 1.0, 0.152], ["Ga", 0.6667, 0.1667, 0.152], ["Ga", 0.8333, 0.5, 0.152], ["Ga", 0.0, 0.8333, 0.152], ["Ga", 1.0, 0.3333, 0.152], ["N", 0.0, 0.5, 0.1645], ["N", 0.1667, 0.8333, 0.1645], ["N", 0.0, 0.0, 0.1645], ["N", 0.1667, 0.3333, 0.1645], ["N", 0.3333, 0.6667, 0.1645], ["N", 0.3333, 0.1667, 0.1645], ["N", 0.5, 0.5, 0.1645], ["N", 0.6667, 0.8333, 0.1645], ["N", 0.5, 0.0, 0.1645], ["N", 0.6667, 0.3333, 0.1645], ["N", 0.8333, 0.6667, 0.1645], ["N", 0.8333, 0.1667, 0.1645], ["Ga", 0.0, 0.5, 0.2026], ["Ga", 0.1667, 0.8333, 0.2026], ["Ga", 0.0, 0.0, 0.2026], ["Ga", 0.1667, 0.3333, 0.2026], ["Ga", 0.3333, 0.6667, 0.2026], ["Ga", 0.3333, 0.1667, 0.2026], ["Ga", 0.5, 0.5, 0.2026], ["Ga", 0.6667, 0.8333, 0.2026], ["Ga", 0.5, 0.0, 0.2026], ["Ga", 0.6667, 0.3333, 0.2026], ["Ga", 0.8333, 0.6667, 0.2026], ["Ga", 0.8333, 0.1667, 0.2026], ["N", 0.1667, 0.6667, 0.2151], ["N", 0.3333, 1.0, 0.2151], ["N", 0.1667, 0.1667, 0.2151], ["N", 0.3333, 0.5, 0.2151], ["N", 0.5, 0.8333, 0.2151], ["N", 0.5, 0.3333, 0.2151], ["N", 0.6667, 0.6667, 0.2151], ["N", 0.8333, 1.0, 0.2151], ["N", 0.6667, 0.1667, 0.2151], ["N", 0.8333, 0.5, 0.2151], ["N", 0.0, 0.8333, 0.2151], ["N", 1.0, 0.3333, 0.2151], ["H", 0.3333, 1.0, 0.235], ["H", 0.1667, 0.1667, 0.235], ["H", 0.3333, 0.5, 0.235], ["H", 0.5, 0.8333, 0.235], ["H", 0.6667, 0.6667, 0.235], ["H", 0.6667, 0.1667, 0.235], ["H", 0.8333, 0.5, 0.235], ["H", 0.0, 0.8333, 0.235], ["H", 1.0, 0.3333, 0.235], ["O", 0.8372, 0.1456, 0.5853], ["Sr", 0.357, 0.466, 0.6668], ["O", 0.1494, 0.9929, 0.6236], ["Sr", 0.6247, 0.9146, 0.6655], ["N", 0.0452, 0.8192, 0.9267], ["N", 0.9435, 0.8217, 0.7526], ["Sr", 0.6516, 0.1387, 0.6134], ["Sr", 0.6515, 0.9093, 0.9382], ["N", 0.1064, 0.2396, 0.6641], ["Sr", 0.6818, 0.8344, 0.5923], ["Sr", 0.6619, 0.7649, 0.7174], ["N", 0.0346, 0.9993, 0.9603], ["P", 0.1467, 0.143, 0.9434], ["P", 0.0338, 0.5246, 0.8246], ["N", 0.5026, 0.7054, 0.9725], ["Sr", 0.9152, 0.7917, 0.6427], ["O", 0.574, 0.2969, 0.8521], ["P", 0.9396, 0.8462, 0.9439], ["Sr", 0.2539, 0.6816, 0.703], ["Sr", 0.0555, 0.262, 0.8331], ["N", 0.1772, 0.3689, 0.5865], ["O", 0.1561, 0.2087, 0.7499], ["O", 0.6606, 0.3285, 0.696], ["P", 0.5168, 0.8127, 0.8841], ["O", 0.3411, 0.4075, 0.8085], ["Sr", 0.3032, 0.5418, 0.9458], ["O", 0.6508, 0.3111, 0.9653], ["N", 0.91, 0.3022, 0.643], ["O", 0.7902, 0.6906, 0.5828], ["Sr", 0.3179, 0.9316, 0.931], ["O", 0.5164, 0.9551, 0.5837], ["Sr", 0.7738, 0.5048, 0.7327], ["O", 0.2695, 0.1256, 0.9331], ["P", 0.5066, 0.2919, 0.698], ["O", 0.1447, 0.5176, 0.8423], ["O", 0.0945, 0.4579, 0.6794], ["O", 0.3462, 0.6339, 0.757], ["O", 0.8438, 0.3356, 0.741], ["O", 0.0999, 0.0767, 0.8402], ["O", 0.7766, 0.9066, 0.632], ["O", 0.0811, 0.5074, 0.7969], ["O", 0.4232, 0.1364, 0.7074], ["O", 0.8919, 0.3986, 0.8314], ["O", 0.9581, 0.788, 0.8775], ["O", 0.2462, 0.3571, 0.8874], ["Sr", 0.3937, 0.3428, 0.8502], ["Sr", 0.6433, 0.1226, 0.7293], ["P", 0.099, 0.2879, 0.9006], ["N", 0.1008, 0.7587, 0.6839], ["Sr", 0.6835, 0.9761, 0.794], ["N", 0.2223, 0.2892, 0.9622], ["Sr", 0.1673, 0.9075, 0.8439], ["O", 0.4664, 0.9819, 0.6448], ["P", 0.1628, 0.984, 0.5936], ["O", 0.323, 0.5479, 0.6238], ["N", 0.4699, 0.5341, 0.5853], ["O", 0.444, 0.7138, 0.8604], ["O", 0.981, 0.2344, 0.8798], ["O", 0.2972, 0.1226, 0.5845], ["O", 0.1904, 0.8195, 0.8889], ["O", 0.0475, 0.6681, 0.8262], ["P", 0.9958, 0.7887, 0.7012], ["Sr", 0.0984, 0.7192, 0.7758], ["O", 0.8275, 0.5982, 0.7828], ["O", 0.9156, 0.1501, 0.7962], ["Sr", 0.6898, 0.1996, 0.8759], ["O", 0.6975, 0.3372, 0.5851], ["N", 0.3872, 0.8309, 0.7895], ["O", 0.034, 0.9977, 0.5826], ["O", 0.4621, 0.6915, 0.6865], ["P", 0.8057, 0.7172, 0.7715], ["Sr", 0.9144, 0.4311, 0.938], ["Sr", 0.2867, 0.0221, 0.6659], ["O", 0.327, 0.8397, 0.7407], ["Sr", 0.8834, 0.4983, 0.673], ["N", 0.3662, 0.3191, 0.9713], ["N", 0.7846, 0.1707, 0.96], ["O", 0.8601, 0.727, 0.964], ["Sr", 0.3535, 0.6245, 0.8152], ["N", 0.6619, 0.9454, 0.8804], ["O", 0.0972, 0.4086, 0.9157], ["P", 0.319, 0.511, 0.5942], ["O", 0.5126, 0.037, 0.9653], ["O", 0.7517, 0.0117, 0.7053], ["Sr", 0.675, 0.3495, 0.8091], ["O", 0.8309, 0.8553, 0.9266], ["N", 0.6087, 0.1781, 0.9225], ["Sr", 0.9079, 0.9742, 0.8817], ["N", 0.0628, 0.1566, 0.9189], ["Sr", 0.4975, 0.3278, 0.9311], ["Sr", 0.3258, 0.8097, 0.6134], ["Sr", 0.0159, 0.3267, 0.7643], ["O", 0.2482, 0.9703, 0.7884], ["O", 0.4958, 0.389, 0.7185], ["O", 0.5654, 0.8729, 0.7519], ["Sr", 0.9974, 0.12, 0.7091], ["O", 0.8544, 0.5565, 0.6314], ["Sr", 0.9487, 0.4517, 0.6039], ["N", 0.1594, 0.845, 0.585], ["O", 0.4474, 0.3009, 0.6713], ["Sr", 0.2026, 0.6033, 0.8846], ["O", 0.6629, 0.6341, 0.7567], ["N", 0.008, 0.7578, 0.7342], ["Sr", 0.6451, 0.4889, 0.6082], ["N", 0.427, 0.7656, 0.9099], ["O", 0.0995, 0.527, 0.9661], ["N", 0.8347, 0.7034, 0.6925], ["O", 0.7993, 0.8181, 0.7914], ["O", 0.9784, 0.5927, 0.9003], ["N", 0.538, 0.1178, 0.7856], ["P", 0.0334, 0.7513, 0.8983], ["Sr", 0.0069, 0.1462, 0.6162], ["P", 0.4017, 0.9926, 0.7995], ["O", 0.0672, 0.9576, 0.6998], ["P", 0.6452, 0.1727, 0.9523], ["O", 0.3084, 0.6407, 0.5812], ["Sr", 0.2286, 0.0146, 0.7389], ["P", 0.0311, 0.3257, 0.6616], ["Sr", 0.3862, 0.4201, 0.761], ["Sr", 0.0492, 0.0357, 0.7893], ["P", 0.4087, 0.7963, 0.7596]]}, "definitions": "The barrier for holes is the channel's valence edge less the insulator's, and that for electrons is the insulator's conduction edge less the channel's. By our own rule, the glass's valence edge passes over one filled level for every 20 anions, which in oxides usually puts it 0.2 to 0.7 eV under the highest, and with nitrogen can put it further. Its conduction edge passes over up to as many empty levels that are spread over fewer than ten atoms.", "notes_on_the_results": {"why_null": "Most of this design's stacks have no gap, so charge can cross their interfaces and pin the line-up. The mean barriers are left null, as are those of each stack with no gap."}, "run_times": ["r²SCAN and HSE06 on the channel's crystal (4 atoms): 11 s on 16 vCPUs (Intel Xeon).", "melt, quench and vibrations of the glass with PET-MAD, 6 runs (106 atoms): 1,829 to 1,896 s each on 4 vCPUs (AMD EPYC).", "r²SCAN relaxation of the glass in the DFT code, 6 runs (106 atoms): 182 to 665 s each on 16 vCPUs (AMD EPYC, Intel Xeon).", "levels of the glass in the DFT code, once with HSE06 and twice with dielectric-dependent PBE0, 6 runs (106 atoms): 211 to 409 s each on 16 vCPUs (AMD EPYC, Intel Xeon).", "melt and quench of the insulator on the channel with PET-MAD, 10 runs (289 atoms): 695 to 4,413 s each on 16 vCPUs (AMD EPYC, Intel Xeon).", "r²SCAN relaxation of the stack in the DFT code, 10 runs (379 atoms): 596 to 2,783 s each on 16 vCPUs (AMD EPYC, Intel Xeon)."]}